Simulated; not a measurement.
{"formula": "ZnCo2S4", "space_group": "Fd-3m", "property": "band gap", "method": {"name": "HSE06, without phonons or spin–orbit coupling, but for the values that name the coupling", "program": "dft", "known_error": "In our tests on eight compounds of Cr, Fe, Co or Ni without moments, HSE06's gap was always wider than the measured one, by 0.5 to 2.3 eV, about as much as it lay above plain r²SCAN's."}, "notes": ["If this gap lies between the filled and the empty d levels of Co, HSE06 may overstate it, since in pyrite it sets such levels over 1 eV farther apart than GW does (Zhang and Jiang, 2021, Front. Chem. 9, 747972).", "HSE06's band edges were sought on its k-mesh, at points where the ground state's bands lie at or near their edges, and where its own levels pointed to a narrower gap. So a place that symmetry doesn't fix is usually taken from those bands, and is only rough.", "Coordinates of k are in the reciprocal axes of the conventional cell."], "values": {"band_gap_eV": 1.73, "gap_type": "indirect", "valence_top_at": "Γ", "conduction_bottom_at": "near k = (1, 0.11, 0.1)", "least_direct_gap_eV": 2.49, "least_direct_gap_at": "near k = (0.68, 0, 0)", "band_gap_with_spin_orbit_eV": 1.7}, "structure": {"origin_choice": 2, "cell": {"a": 9.582}, "sites": [["Zn", "8a", 0.125, 0.125, 0.125], ["Co", "16d", 0.5, 0.5, 0.5], ["S", "32e", 0.2647, 0.2647, 0.2647]], "relaxed_in": "r²SCAN", "starting_structure": "a calculated one from the Materials Project"}, "ground_state": {"method": "r²SCAN", "program": "dft", "energy_above_hull_meV_per_atom": 5, "band_gap_eV": 0.99, "magnetic_order": "none"}, "notes_on_the_results": {"notes": ["The gap with spin–orbit coupling is HSE06's, less the 0.03 eV that the coupling takes from the gap in r²SCAN on this structure."]}, "run_times": {"this_property": ["HSE06 single point with band energies, 2 runs (14 atoms, 4×4×4 k-mesh): 26 s (bands at 1 k-point) and 32 s (bands at 2 k-points) on 16 vCPUs.", "r²SCAN+SOC single point with band energies (14 atoms, 4×4×4 k-mesh, with a search for the band edges over many further k-points): 12 s on 16 vCPUs (AMD EPYC).", "Together these used 19 vCPU-minutes.", "Of these, the runs added for a study of the band edges with spin–orbit coupling (methods run: r²SCAN+SOC) used 3.2 vCPU-minutes.", "A calculation may also rest on runs that weren't added for it."]}}